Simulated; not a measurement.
{"formula": "Rb3Ag2CdCl9", "space_group": "P-3m1", "property": "band gap", "method": {"name": "HSE06, without phonons or spin–orbit coupling", "program": "dft", "known_error": "In our tests HSE06 closed several narrow gaps, of up to 0.3 eV, and an optical one of 0.75 eV. A zero can also be false where the real crystal has a lower symmetry."}, "notes": ["The calculation keeps the crystal's symmetry, so it could miss a gap that needs orbitals or charges to order, or atoms to pair."], "caution": "The crystal's structure or ground state is in some doubt; see the notes after the results.", "structure": {"cell": {"a": 7.201, "c": 8.831}, "sites": [["Rb", "1a", 0, 0, 0], ["Rb", "2d", "1/3", "2/3", 0.3353], ["Ag", "2d", "1/3", "2/3", 0.8392], ["Cd", "1b", 0, 0, 0.5], ["Cl", "3e", 0.5, 0, 0], ["Cl", "6i", 0.1675, 0.8325, 0.6695]], "relaxed_in": "r²SCAN+rVV10", "starting_structure": "a calculated one from the Alexandria database"}, "values": {"band_gap_eV": 0.0}, "ground_state": {"method": "r²SCAN+rVV10", "program": "dft", "energy_above_hull_meV_per_atom": 28, "band_gap_eV": 0.0, "magnetic_order": "none"}, "notes_on_the_results": {"notes": ["The remaining notes are on the crystal's structure and ground state.", "The ground state's Fermi level lies about 0.5 eV below a gap of about 2.4 eV, with 2 holes between them for every 15 atoms.", "By the formula's charges, there are holes on its Ag or its anions, which r²SCAN+rVV10 may spread too far. So the real crystal may have moments or a gap, as most other salts with such holes do in our calculations."]}, "run_times": {"this_property": ["HSE06 single point with band energies (15 atoms, 36 k-points, bands at 4 k-points): 20 s on 16 vCPUs (AMD EPYC).", "HSE06 single point (15 atoms, 36 k-points): 10 s on 16 vCPUs (AMD EPYC).", "Together these used 8.0 vCPU-minutes."]}}